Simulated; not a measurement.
{"formula": "Na3Fe2O6", "space_group": "C2", "property": "effective masses", "method": {"name": "r²SCAN+U without spin–orbit coupling or phonons, as the bare bands' conductivity masses, averaged over each edge's carriers at 300 K", "program": "The DFT code and BoltzTraP2 26.3.1"}, "notes": ["A carrier's mass is the harmonic mean over directions.", "The distance to the next band is the least at one k-point, among the states within 0.1 eV of the edge.", "The moments are held in their order, which a real crystal may have lost at 300 K. Another order, even of nearly the same energy, can halve or double a heavy mass.", "Values are capped at 50 mₑ. A heavier mass is only rough, and the interpolation's noise can make it far too light.", "These masses can depend strongly on the U, and with the same U two codes differed by a quarter in one of our tests. Real carriers in such a crystal may hop as small polarons, which are left out.", "The remaining notes are on the crystal's structure and ground state.", "In our tests on oxides, the gap in r²SCAN with a U missed measured ones by 0.5 eV on average, and was about as often too wide as too narrow.", "r²SCAN+U can choose the wrong magnetic order, or give one to a crystal that really has none."], "caution": "Some of these results are doubtful; see the notes after them.", "values": {"electron_mass_mₑ": 8.2, "electron_masses_by_direction_mₑ": {"at 2° from a": 3.0, "along b": "over 50", "at 2° from the normal to the ab plane": "over 50"}, "electron_density_of_states_mass_mₑ": 12, "effective_density_of_conduction_states_at_300_K_per_cm3": 1e+21, "distance_to_the_next_conduction_band_of_its_spin_eV": 0.13, "hole_mass_mₑ": 8.4, "hole_masses_by_direction_mₑ": {"along b": 5.1, "at 2° from the normal to the bc plane": 11, "at 2° from c": 16}, "hole_density_of_states_mass_mₑ": 11, "effective_density_of_valence_states_at_300_K_per_cm3": 8.9e+20, "distance_to_the_next_valence_band_of_its_spin_eV": 0.67}, "structure": {"cell": {"a": 5.138, "b": 8.982, "c": 5.736, "beta": 108.46}, "sites": [["Na", "2a", 0, 0, 0], ["Na", "2a", 0, 0.3423, 0], ["Na", "2b", 0, 0.8427, 0.5], ["Fe", "2b", 0, 0.1734, 0.5], ["Fe", "2b", 0, 0.5111, 0.5], ["O", "4c", 0.1885, 0.3585, 0.694], ["O", "4c", 0.2252, 0.5334, 0.3029], ["O", "4c", 0.2312, 0.1556, 0.3113]], "relaxed_in": "r²SCAN+U (U = 2.5 eV on Fe)", "starting_structure": "a calculated one from the Open Quantum Materials Database"}, "ground_state": {"method": "r²SCAN+U", "program": "dft", "energy_above_hull_meV_per_atom": 78, "magnetic_order": "antiferromagnetic"}, "notes_on_the_results": {"notes": ["Electrons: 2.96 mₑ at 2° from a, 70 along b and 73 at 2° from the normal to the ab plane, with a harmonic mean of 8.20. Their density-of-states mass, with all bands and valleys, is 11.8 mₑ. At the edge's own wavevector, the next band of its spin lies 0.26 eV higher. Among the states within 0.1 eV of the edge, that vertical distance falls to about 0.13 eV.", "The gap of these bands, 0.82 eV, is well under HSE06's, 1.88, but HSE06 can overstate the gaps of such compounds, so either may be the nearer.", "The magnetic cell is twice as large as the crystal's primitive cell. That folds the bands, so the next band can be the same one, brought from another wavevector."], "on_the_method": {"known_error": "We have no test on magnets or on bands as narrow as its electrons' and holes', whose masses depend strongly on the functional and the U, and whose real carriers often hop as small polarons."}}, "run_times": {"this_property": ["r²SCAN+U single point with band energies, 6 runs (22 atoms, 180 k-points, spin-polarised): from 22 s (bands at 1 k-point) to 2.1 min (bands at 320 k-points) on 16 vCPUs (Intel Xeon), summing to 6.5 min.", "BoltzTraP2, band interpolation and Boltzmann transport (22 atoms, 8 bands, 326 irreducible k-points): 8 s on 4 vCPUs (AMD EPYC).", "Together these used 1.8 vCPU-hours."]}}